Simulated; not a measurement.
{"formula": "CaAu2GeSe2S2", "space_group": "C2", "property": "surface energy and band edges", "of": {"face": "(3 1 -1)", "terminations": ["Au, with Ca at 0.69 Å beneath it as cut", "Ge, with S at 0.28 Å beneath it as cut"]}, "method": {"name": "r²SCAN+rVV10 on a slab", "program": "dft"}, "notes": ["The cut breaks 1.6 Au–S (2.32 Å), 1.6 Ca–Se (2.92 Å) and 1.6 Ge–Se (2.38 Å) bonds per nm², besides 3.2 Ca–Se (3.69 Å) and 1.6 Au–Se (3.26 Å) contacts, for the two new faces together.", "The slab's two sides differ, so its energy and stress are their means, and any pair of numbers is in the order of the terminations.", "The slab is bare and stoichiometric. A learned potential (PET-OMat) chose its cut and starting positions, from which r²SCAN+rVV10 relaxed it, with its middle held.", "The values leave out spin–orbit coupling.", "The remaining notes are on the crystal's structure and ground state.", "The gap in r²SCAN+rVV10 is typically 20 to 30% too narrow, by our tests."], "caution": "Some of these results are doubtful; see the notes after them.", "structure": {"cell": {"a": 10.697, "b": 7.042, "c": 6.424, "beta": 125.86}, "sites": [["Ca", "2a", 0, 0, 0], ["Au", "2b", 0, 0.287, 0.5], ["Au", "2b", 0, 0.7168, 0.5], ["Ge", "2a", 0, 0.513, 0], ["Se", "4c", 0.1667, 0.3127, 0.9663], ["S", "4c", 0.1487, 0.7007, 0.3454]], "relaxed_in": "r²SCAN+rVV10", "starting_structure": "a calculated one from the Open Quantum Materials Database", "slab": {"atoms": 48, "thickness_A": 19.1, "surface_cell": {"a": 6.48, "b": 9.53, "gamma": 93.4}}}, "values": {"mean_surface_energy_J_per_m2": null, "ionisation_energy_eV": null, "electron_affinity_eV": null}, "ground_state": {"method": "r²SCAN+rVV10", "program": "dft", "energy_above_hull_meV_per_atom": 89, "magnetic_order": "none"}, "notes_on_the_results": {"notes": ["More than 3.5 Å below the face, neighbouring atoms move 0.8 Å against each other as the slab relaxes, so it may no longer be a piece of this crystal. So its figures are unreliable, and none is given as a value."], "on_the_method": {"known_error": "None applies, since it gives no value."}}, "run_times": {"this_property": ["The learned potential PET-OMat, first guess at the structure, which DFT may not use (8 atoms): 10 s on 4 vCPUs (Intel Xeon).", "The learned potential PET-OMat, screening and relaxations of candidate slabs, 4 runs (at most 128 atoms): from 1.8 min (1 face) to 8.0 min (12 faces) on 16 vCPUs, summing to 15 min.", "r²SCAN+rVV10 single point, 22 runs: from 10 s (16 atoms, 48 k-points) to 16 min (96 atoms, 30 k-points, cell with vacuum) on 16 vCPUs, summing to 57 min.", "r²SCAN+rVV10 single point, 3 runs: from 26 s (8 atoms, 96 k-points) to 36 s (16 atoms, 54 k-points) on 4 vCPUs (Intel Xeon), summing to 94 s.", "r²SCAN+rVV10 relaxation in a fixed cell, 6 runs (cell with vacuum): from 52 s (32 atoms, 6 k-points, 11 steps) to 4.6 min (80 atoms, 4 k-points, 10 steps) on 16 vCPUs, summing to 11 min.", "r²SCAN+rVV10 single point with band energies, 3 runs (bands at 17 k-points, cell with vacuum): from 1.8 min (48 atoms, 12 k-points) to 3.5 min (80 atoms, 9 k-points) on 16 vCPUs, summing to 7.4 min.", "r²SCAN+rVV10 single point with band energies, 2 runs (8 atoms, bands at 1 k-point): 12 s (48 k-points) and 16 s (75 k-points) on 4 vCPUs (Intel Xeon).", "HSE06 single point with band energies (8 atoms, 75 k-points, bands at 3 k-points): 30 s on 16 vCPUs (AMD EPYC).", "Together these used 24 vCPU-hours.", "These runs were for 6 cuts of its faces together."]}}